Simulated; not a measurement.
{"formula": "YMnCl6", "space_group": "C2", "property": "effective masses", "method": {"name": "r²SCAN+U+rVV10 without spin–orbit coupling or phonons, as the bare bands' conductivity masses, averaged over each edge's carriers at 300 K", "program": "The DFT code and BoltzTraP2 26.3.1"}, "notes": ["The layers lie in the ab plane.", "A carrier's mass is the harmonic mean over directions.", "The distance to the next band is the least at one k-point, among the states within 0.1 eV of the edge.", "A density-of-states mass is that of one band with both spins which would hold as many carriers.", "The moments are held in their order, which a real crystal may have lost at 300 K. Another order, even of nearly the same energy, can halve or double a heavy mass.", "These masses can depend strongly on the U, and with the same U two codes differed by a quarter in one of our tests. Real carriers in such a crystal may hop as small polarons, which are left out.", "Coordinates of k are in the reciprocal axes of the conventional cell.", "The remaining notes are on the crystal's structure and ground state.", "In our tests on five chlorides and bromides, the gap in r²SCAN with a U was up to 1.5 eV too narrow.", "r²SCAN+U+rVV10 can choose the wrong magnetic order, or give one to a crystal that really has none."], "caution": "Some of these results are doubtful; see the notes after them.", "values": {"electron_mass_mₑ": 3.2, "electron_masses_by_direction_mₑ": {"at 6° from [101]": 2.2, "along b": 3.5, "at 4° from [10−1]": 4.8}, "electron_mass_within_layers_mₑ": 3.6, "electron_density_of_states_mass_mₑ": 2.5, "effective_density_of_conduction_states_at_300_K_per_cm3": 9.8e+19, "conduction_bottom_at": "near k = (0.34, 0, −0.28)", "distance_to_the_next_conduction_band_of_its_spin_eV": 4.07, "distance_to_the_conduction_bottom_of_the_other_spin_eV": 2.71, "hole_mass_mₑ": 2.1, "hole_masses_by_direction_mₑ": {"at 10° from [101]": 1.0, "along b": 2.4, "at 8° from [10−1]": 23}, "hole_mass_within_layers_mₑ": 3.0, "hole_density_of_states_mass_mₑ": 2.0, "effective_density_of_valence_states_at_300_K_per_cm3": 7.2e+19, "valence_top_at": "zone-boundary point k = (0, 1, 0)", "distance_to_the_next_valence_band_of_its_spin_eV": 0.82, "distance_to_the_valence_top_of_the_other_spin_eV": 0.89}, "structure": {"cell": {"a": 6.322, "b": 11.404, "c": 6.097, "beta": 108.21}, "sites": [["Y", "2a", 0, 0, 0], ["Mn", "2a", 0, 0.3239, 0], ["Cl", "4c", 0.2275, 0.326, 0.7728], ["Cl", "4c", 0.2283, 0.169, 0.2505], ["Cl", "4c", 0.2362, 0.4729, 0.2521]], "relaxed_in": "r²SCAN+U+rVV10 (U = 1.7 eV on Mn)", "starting_structure": "a calculated one from the Open Quantum Materials Database"}, "ground_state": {"method": "r²SCAN+U+rVV10", "program": "dft", "energy_above_hull_meV_per_atom": 41, "magnetic_order": "ferromagnetic", "kind_of_order_is_decided_in_this_method": false}, "notes_on_the_results": {"notes": ["The gap of these bands, 0.39 eV, is well under HSE06's, 1.43, but HSE06 can overstate the gaps of such compounds, so either may be the nearer.", "The real crystal may be a metal, without these band edges.", "The remaining notes are on the crystal's structure and ground state.", "The magnetic order is undecided, since the lowest states are too close to rank with confidence.", "The gap depends on the order: in r²SCAN+U+rVV10 and on the same k-points, another state, with opposed spins and no net moment, has a gap that is 0.13 eV wider."], "on_the_method": {"known_error": "We have no test on magnets or on bands as narrow as its electrons', whose masses depend strongly on the functional and the U, and whose real carriers often hop as small polarons."}}, "run_times": {"this_property": ["r²SCAN+U+rVV10 single point with band energies, 6 runs (8 atoms, 192 k-points, spin-polarised): from 14 s (bands at 260 k-points) to 55 s (bands at 320 k-points) on 16 vCPUs, summing to 3.2 min.", "BoltzTraP2, band interpolation and Boltzmann transport (8 atoms, 2 bands, 587 irreducible k-points): 6 s on 4 vCPUs (AMD EPYC).", "Together these used 52 vCPU-minutes."]}}